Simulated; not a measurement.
{"formula": "Sc3Se2", "space_group": "R-3m", "property": "magnetic moments under pressure", "method": {"name": "r²SCAN, from cells of slightly less and more volume with the shape and atoms relaxed, at 0 K", "program": "dft", "known_error": "In our tests of r²SCAN on three strongly magnetic metals, the net moment's fall with pressure was within 12% of the measured one in two of them, but three times too small in YFe₂, and in 29 crystals whose d ln m/d ln V was 1 or more, another meta-GGA found no magnetic order in half, and typically differed by a factor of two in the rest."}, "caution": "Some of these results are doubtful; see the notes after them.", "values": {"log_moment_slope_with_log_volume": null, "hydrostatic_bulk_modulus_GPa": null}, "structure": {"cell": {"a": 3.708, "c": 27.552}, "sites": [["Sc", "3a", 0, 0, 0], ["Sc", "6c", 0, 0, 0.212], ["Se", "6c", 0, 0, 0.3929]], "relaxed_in": "r²SCAN", "starting_structure": "a calculated one from the Alexandria database"}, "ground_state": {"method": "r²SCAN", "program": "dft", "energy_above_hull_meV_per_atom": 43, "magnetic_order": "ferromagnetic"}, "notes_on_the_results": {"notes": ["The moments end in another state, even with no strain, so the numbers that follow may be far off, and don't count as results. With 2% less and more volume (steps of 0.02 in ln V), and the shape and atoms relaxed, in the same magnetic order, the pressure changes by +1.57 and −1.45 GPa, which is a bulk modulus of 75.6 GPa. Each 1% of volume changes a by 0.36% and c by 0.27%. The integral of the spin density's size, which is 0.20 μB per atom, changes by −0.79% when squeezed and by +0.84% when stretched, so d ln m/d ln V is 0.41. The net moment changes by −0.002 and +0.002 μB per formula unit.", "Its elastic constants didn't settle whether the structure is mechanically stable, and these results are for it with its symmetry kept.", "The remaining notes are on the crystal's structure and ground state.", "Another structure of this formula, one from Alexandria in space group Pnma, lies 23 meV per atom below the crystal.", "DFT often gives a metal weak moments that the real one lacks, so this one's may not be real."]}, "run_times": {"this_property": ["r²SCAN relaxation in a fixed cell, 5 runs (10 atoms, 484 k-points, spin-polarised): from 26 s to 37 s (both of those: 3 steps) on 16 vCPUs (AMD EPYC), summing to 2.6 min."]}}